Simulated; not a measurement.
{"formula": "CsGaS3", "space_group": "P2_1/c", "property": "phonon spectrum", "method": {"name": "harmonic phonons by finite displacements in r²SCAN+rVV10", "program": "The DFT code for the forces and phonopy 4.13 for the interpolation, with our own scripts for the force constants and sums", "known_error": "In our tests of r²SCAN on insulators without moments, the highest optical frequency at Γ, without any longitudinal shift, was typically 1.3% from the measured one (91 crystals) and the entropy at 298 K 1.2% (62), with nine in ten within about 6 and 4%, but one soft polar mode was 30% too low."}, "notes": ["The force constants are from frozen waves at 8 distinct wavevectors, on a superlattice that is at least 12 Å across.", "The LO–TO splitting is from Born charges and ε∞ found by perturbation theory with r²SCAN.", "The sums over the modes are given whether or not the crystal survives to each temperature, and leave out anharmonicity and thermal expansion.", "An instability between the calculated wavevectors could be missed, as could a weak one to a uniform strain.", "The Debye temperature is that of a Debye spectrum with the same mean frequency, and can lie far from the usual one, which rests on the sound waves.", "The dispersion's lines are in the reciprocal axes of the conventional cell, and run from Γ up to the wave that doubles the primitive cell. A point with * is interpolated, which is least sure for the lowest branches, and can make a real mode imaginary. At ζ = 0 the longitudinal modes have their shift for that direction.", "Wavevectors q are in the reciprocal axes of the conventional cell.", "The remaining notes are on the crystal's structure and ground state.", "The gap in r²SCAN+rVV10 is typically 20 to 30% too narrow, by our tests."], "values": {"has_imaginary_modes": false, "highest_frequency_cm-1": 490, "optical_frequencies_at_gamma_cm-1": [31, 33, 38, 40, 40, 43, 43, 45, 53, 60, 64, 71, 71, 72, 72, 72, 76, 93, 94, 98, 102, 129, 130, 138, 139, 140, 141, 157, 158, 164, 166, 174, 180, 181, 181, 185, 187, 309, 312, 318, 319, 321, 321, 331, 334, 338, 339, 344, 355, 358, 361, 372, 376, 488, 488, 490, 490], "frequencies_at_zone_boundary_cm-1": {"q = (0, 1/2, 0)": [20, 20, 23, 23, 37, 37, 38, 38, 43, 43, 48, 48, 56, 56, 69, 69, 74, 74, 82, 82, 93, 93, 101, 101, 129, 129, 138, 138, 141, 141, 159, 159, 165, 165, 181, 181, 182, 182, 186, 186, 311, 311, 319, 319, 321, 321, 333, 333, 338, 338, 354, 354, 360, 360, 376, 376, 488, 488, 490, 490], "q = (1/2, 0, 0)": [20, 24, 33, 35, 36, 39, 41, 41, 46, 48, 49, 50, 54, 55, 65, 70, 70, 73, 75, 80, 96, 97, 98, 102, 129, 132, 138, 138, 141, 144, 157, 159, 165, 170, 174, 175, 181, 182, 185, 188, 309, 311, 318, 319, 321, 322, 332, 335, 338, 338, 345, 351, 365, 371, 373, 374, 488, 488, 490, 490], "q = (1/2, 1/2, 0)": [23, 23, 32, 32, 35, 35, 38, 38, 45, 45, 51, 51, 65, 65, 67, 67, 69, 69, 77, 77, 96, 96, 101, 101, 131, 131, 138, 138, 141, 141, 158, 158, 167, 167, 175, 175, 181, 181, 187, 187, 310, 310, 319, 319, 322, 322, 334, 334, 338, 338, 346, 346, 370, 370, 372, 372, 488, 488, 490, 490], "q = (0, 0, 1/2)": [25, 25, 31, 31, 39, 39, 45, 45, 46, 46, 56, 56, 65, 65, 66, 66, 75, 75, 79, 79, 102, 102, 105, 105, 117, 117, 119, 119, 154, 154, 154, 154, 170, 170, 172, 172, 182, 182, 186, 186, 316, 316, 319, 319, 331, 331, 333, 333, 342, 342, 347, 347, 369, 369, 373, 373, 489, 489, 489, 489], "q = (0, 1/2, 1/2)": [27, 27, 29, 29, 40, 40, 42, 42, 48, 48, 55, 55, 65, 65, 70, 70, 74, 74, 78, 78, 103, 103, 103, 103, 118, 118, 119, 119, 154, 154, 154, 154, 170, 170, 171, 171, 183, 183, 185, 185, 316, 316, 318, 318, 331, 331, 333, 333, 342, 342, 347, 347, 369, 369, 373, 373, 489, 489, 489, 489], "q = (1/2, 0, 1/2)": [27, 27, 37, 37, 41, 41, 47, 47, 49, 49, 55, 55, 64, 64, 64, 64, 71, 71, 79, 79, 105, 105, 107, 107, 118, 118, 118, 118, 154, 154, 155, 155, 169, 169, 172, 172, 183, 183, 186, 186, 316, 316, 318, 318, 332, 332, 334, 334, 342, 342, 350, 350, 367, 367, 370, 370, 489, 489, 489, 489], "q = (1/2, 1/2, 1/2)": [28, 28, 32, 32, 40, 40, 48, 48, 52, 52, 56, 56, 59, 59, 68, 68, 71, 71, 78, 78, 105, 105, 107, 107, 117, 117, 119, 119, 154, 154, 155, 155, 168, 168, 172, 172, 185, 185, 185, 185, 316, 316, 318, 318, 331, 331, 334, 334, 343, 343, 350, 350, 368, 368, 369, 369, 489, 489, 489, 489]}, "dispersion_cm-1": {"(ζ, 0, 0)": {"ζ = 0": [0, 0, 0, 31, 33, 38, 40, 40, 43, 44, 45, 53, 60, 68, 71, 71, 72, 73, 76, 80, 93, 94, 98, 102, 129, 131, 138, 139, 141, 142, 157, 158, 164, 168, 174, 180, 181, 182, 185, 187, 310, 312, 319, 319, 321, 321, 331, 334, 338, 339, 344, 355, 361, 372, 373, 376, 488, 488, 490, 490], "ζ = 1/4*": [13, 21, 29, 30, 33, 38, 39, 42, 42, 45, 46, 52, 57, 66, 67, 69, 70, 74, 79, 79, 94, 95, 98, 102, 129, 132, 138, 138, 141, 143, 157, 159, 165, 169, 174, 178, 181, 182, 186, 187, 310, 311, 319, 319, 321, 321, 332, 335, 338, 339, 344, 353, 363, 372, 373, 374, 488, 488, 490, 490], "ζ = 1/2": [20, 24, 33, 35, 36, 39, 41, 41, 46, 48, 49, 50, 54, 55, 65, 70, 70, 73, 75, 80, 96, 97, 98, 102, 129, 132, 138, 138, 141, 144, 157, 159, 165, 170, 174, 175, 181, 182, 185, 188, 309, 311, 318, 319, 321, 322, 332, 335, 338, 338, 345, 351, 365, 371, 373, 374, 488, 488, 490, 490]}, "(0, ζ, 0)": {"ζ = 0": [0, 0, 0, 31, 33, 38, 40, 40, 43, 43, 45, 53, 60, 64, 71, 72, 72, 73, 75, 83, 93, 94, 98, 102, 129, 130, 138, 139, 140, 141, 158, 159, 164, 166, 180, 181, 181, 182, 186, 187, 309, 312, 318, 319, 321, 321, 332, 334, 338, 339, 354, 355, 358, 361, 376, 377, 488, 488, 490, 490], "ζ = 1/4*": [10, 12, 19, 27, 34, 36, 39, 40, 42, 46, 46, 54, 57, 59, 67, 71, 73, 75, 78, 83, 93, 94, 99, 102, 129, 130, 138, 138, 140, 141, 158, 159, 165, 166, 180, 181, 181, 182, 186, 187, 310, 312, 318, 319, 321, 321, 332, 334, 338, 339, 354, 355, 359, 360, 376, 377, 488, 488, 490, 490], "ζ = 1/2": [20, 20, 23, 23, 37, 37, 38, 38, 43, 43, 48, 48, 56, 56, 69, 69, 74, 74, 82, 82, 93, 93, 101, 101, 129, 129, 138, 138, 141, 141, 159, 159, 165, 165, 181, 181, 182, 182, 186, 186, 311, 311, 319, 319, 321, 321, 333, 333, 338, 338, 354, 354, 360, 360, 376, 376, 488, 488, 490, 490]}, "(0, 0, ζ)": {"ζ = 0": [0, 0, 0, 31, 33, 38, 40, 40, 43, 45, 53, 54, 60, 64, 71, 71, 72, 72, 73, 76, 93, 94, 98, 102, 129, 131, 138, 139, 141, 141, 157, 158, 164, 168, 174, 180, 181, 185, 187, 189, 312, 312, 319, 321, 321, 330, 331, 334, 338, 344, 345, 355, 361, 372, 375, 376, 488, 488, 490, 490], "ζ = 1/4*": [17, 20, 30, 34, 38, 39, 40, 42, 46, 49, 57, 58, 64, 64, 66, 69, 71, 72, 78, 79, 90, 94, 94, 99, 119, 119, 137, 138, 149, 151, 157, 159, 166, 168, 171, 175, 183, 183, 185, 188, 313, 316, 319, 321, 326, 331, 331, 333, 339, 343, 344, 353, 363, 372, 374, 375, 488, 489, 490, 490], "ζ = 1/2": [25, 25, 31, 31, 39, 39, 45, 45, 46, 46, 56, 56, 65, 65, 66, 66, 75, 75, 79, 79, 102, 102, 105, 105, 117, 117, 119, 119, 154, 154, 154, 154, 170, 170, 172, 172, 182, 182, 186, 186, 316, 316, 319, 319, 331, 331, 333, 333, 342, 342, 347, 347, 369, 369, 373, 373, 489, 489, 489, 489]}}, "density_of_states": {"bin_width_cm-1": 25, "percent_of_modes": [2, 15, 14, 8, 5, 6, 11, 7, 0, 0, 0, 0, 8, 11, 8, 0, 0, 0, 0, 7]}, "mean_frequency_cm-1": 189, "mean_frequency_by_element_cm-1": {"Cs": 49, "Ga": 188, "S": 237}, "debye_temperature_of_the_mean_frequency_K": 364, "widest_gap_cm-1": 117, "branch_groups": [{"branches": 20, "range_cm-1": [0, 83], "kinetic_energy_percent": {"Cs": 58, "S": 26, "Ga": 16}}, {"branches": 20, "range_cm-1": [90, 192], "kinetic_energy_percent": {"S": 74, "Ga": 25}}, {"branches": 16, "range_cm-1": [309, 377], "kinetic_energy_percent": {"S": 76, "Ga": 24}}, {"branches": 4, "range_cm-1": [488, 490], "kinetic_energy_percent": {"S": 100}}], "zero_point_energy_meV_per_atom": 35.2, "vibrational_free_energy_meV_per_atom": {"50 K": 34, "100 K": 28, "200 K": 5, "298 K": -28, "600 K": -171, "1000 K": -420}, "vibrational_entropy_J_per_K_mol_atoms": {"50 K": 7.2, "100 K": 15.6, "200 K": 28.0, "298 K": 36.6, "600 K": 53.1, "1000 K": 65.7}, "isochoric_heat_capacity_J_per_K_mol_atoms": {"50 K": 9.3, "100 K": 15.0, "200 K": 20.5, "298 K": 22.6, "600 K": 24.3, "1000 K": 24.7}, "isochoric_specific_heat_at_298_K_J_per_g_K": 0.379, "mean_on_site_force_constant_N_per_m": {"Cs": 22, "Ga": 202, "S": 142}, "rms_displacement_along_one_axis_at_298_K_Å": {"Cs": 0.185, "Ga": 0.134, "S": 0.151}, "rms_displacement_along_one_axis_at_0_K_Å": {"Cs": 0.054, "Ga": 0.048, "S": 0.061}, "rms_displacement_by_axis_at_298_K_Å": {"Cs": {"a": 0.174, "b": 0.164, "c": 0.214}, "Ga": {"a": 0.144, "b": 0.133, "c": 0.123}, "S": {"a": 0.161, "b": 0.142, "c": 0.153}}}, "structure": {"cell": {"a": 7.489, "b": 12.443, "c": 6.373, "beta": 107.95}, "sites": [["Cs", "4e", 0.2444, 0.0829, 0.2112], ["Ga", "4e", 0.3136, 0.7278, 0.3623], ["S", "4e", 0.0554, 0.6733, 0.8678], ["S", "4e", 0.1977, 0.5818, 0.1453], ["S", "4e", 0.4882, 0.6724, 0.6992]], "relaxed_in": "r²SCAN+rVV10", "starting_structure": "a calculated one from the Materials Project"}, "ground_state": {"method": "r²SCAN+rVV10", "program": "dft", "energy_above_hull_meV_per_atom": 13, "magnetic_order": "none"}, "notes_on_the_results": {"notes": ["The optical frequencies at Γ are without the shift of the longitudinal modes, which takes none above the highest.", "The zone's boundary is listed only where a wave doubles the cell. The softest mode there has 47% of its kinetic energy on Cs, 30% on S and 23% on Ga, and moves the atoms mostly along c."]}, "run_times": {"this_property": ["r²SCAN+rVV10 single point, 139 runs: from 6 s (20 atoms, 48 k-points) to 38 s (40 atoms, 24 k-points) on 16 vCPUs (AMD EPYC), summing to 53 min.", "r²SCAN DFPT permittivity and Born charges with their ground state (20 atoms, 40 k-points, further k-points of its own for the field's response): 30 s on 16 vCPUs (AMD EPYC).", "phonopy, phonon spectrum and thermal properties from given force constants (20 atoms): 5 s on 4 vCPUs (Intel Xeon).", "phonopy, phonon density of states from given force constants (20 atoms): 3 s on 4 vCPUs (Intel Xeon).", "phonopy, phonon dispersion from given force constants (20 atoms): 2 s on 4 vCPUs (Intel Xeon).", "Together these used 14 vCPU-hours."]}}